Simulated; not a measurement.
{"formula": "HfO2", "space_group": "P4_2/nmc", "property": "point defect", "of": {"defect": "Sc on Hf's site"}, "method": {"name": "r²SCAN supercell at one k-point, searched from several starting structures in PBEsol, relaxed in VASP, given its energies by single points in our DFT code, corrected for its size, and set against HSE06's band edges, with VASP's changes of energy in a larger supercell of 144 atoms", "program": "VASP 6.6.1 for the supercells' structures, with our DFT code for their energies, our DFT code for the band edges and the permittivity, and pydefect 0.10.1 for the correction", "known_error": "Twenty-four acceptors' levels were 0.26 eV from measured ones on average, and mostly too deep; formation energies were 0.5 eV off for Schottky and Frenkel pairs, nearly all in halides, and a like calculation of neutral oxygen vacancies was 0.8 eV off; those tests had no larger supercell, with which 21 acceptors' error fell from 0.22 to 0.16 eV. All those tests but the oxygen vacancies' had VASP's energies for the supercells, and not our DFT code's. The cells weren't relaxed again in our DFT code, which would usually change the energies only slightly."}, "notes": ["Charges from +1 to −1 were calculated, in a supercell of 60 atoms whose images lie 9.5 Å apart. There, at one mean-value k-point, away from Γ, VASP relaxed eleven defect structures with PBEsol, and then, with r²SCAN, the best at each charge that the defect held. A relaxation stops, often at its first step in the second functional, once it is predicted to gain under 4 meV more in the first or 8 meV in the second, and that gain is counted. One that runs out of steps may have up to 50 meV left. The size correction (after Kumagai and Oba) uses a static permittivity of 17 to 174 by axis.", "Where Sc has a partly filled d or f shell, its levels are less sure, since r²SCAN misplaces such a shell.", "This Sc has no valence electron left to give once the defect's charge is −1, so at +1 the further holes are on the host's atoms, some of which may have formed a new bond. Only the nearest neighbours are listed, so longer bonds may be left out. HSE06 often makes so wide a gap too narrow, by a few tenths of an eV or, in the widest, by over 2 eV, so levels may lie further from one edge or both than is given, and one just inside the true gap may be missed. The edges' error also passes into the formation energies of charged states, and of those with a shallow or localised carrier.", "The remaining notes are on the crystal's structure and ground state.", "The gap in r²SCAN is typically 20 to 30% too narrow, by our tests."], "structure": {"origin_choice": 2, "cell": {"a": 3.577, "c": 5.203}, "sites": [["Hf", "2a", 0.75, 0.25, 0.75], ["O", "4d", 0.25, 0.25, 0.0539]], "relaxed_in": "r²SCAN", "starting_structure": "a calculated one from the Materials Project"}, "values": {"host_band_gap_eV": 6.37, "stable_charges": [1, -1], "transition_levels": [{"charges": "+1/-1", "above_valence_band_eV": 1.34, "below_conduction_band_eV": 5.03}], "formation_energy_with_fermi_level_at_valence_band_top_eV": {"+1": 0.05, "0": 1.93, "-1": 2.73}, "formation_energy_with_fermi_level_in_mid_gap_eV": -0.46, "growth_for_these_energies": {"favours_the_defect": "most", "chemical_potentials_from_elements_at_0_K_eV": {"Sc": -8.03, "Hf": -9.06}, "in_equilibrium_with": ["O₂ gas at 1000 K and 1 bar", "solid Sc₄Hf₃O₁₂ from the Materials Project"]}}, "ground_state": {"method": "r²SCAN", "program": "our DFT code", "energy_above_hull_meV_per_atom": 48, "magnetic_order": "none"}, "notes_on_the_results": {"notes": ["Aligned by the mean electrostatic potential, HSE06's valence-band top lies 0.68 eV below r²SCAN's, and its conduction-band bottom 0.44 eV above r²SCAN's, whose gap is 5.25 eV with the supercell's settings. These values leave out spin–orbit coupling, which hardly changes the ground state's gap. Unless it is said below, a deep level stays put while those edges move, so its depth changes by that edge's shift.", "The formation energies and levels are from single points in our DFT code with r²SCAN, at the same k-point, on the structures that VASP relaxed: the perfect cell's and the defect's at charges of +1, 0 and −1, and also as the trapped hole distorts it. The elements' energies are our DFT code's too, as the chemical potentials are. The structures, the spins, the orbitals that decide which states count and the changes in the larger supercell are VASP's. So are r²SCAN's own gap and band edges above.", "With r²SCAN, VASP also relaxed the states that are stable or nearly so in a larger supercell, of 144 atoms whose images lie 12.6 Å apart, and corrected them likewise. That changed their energies by −0.13 eV at +1, −0.15 eV at 0 and +0.02 eV at −1. The results include those changes, while the structures and any other state's energy are the first cell's. Counting from the valence-band top, the first cell alone gave (+1/−1) at 1.26 eV.", "The level (+1/−1) takes more than one electron at once (negative U), and there the charge 0 lies 0.54 eV higher.", "At a charge of −1, it has 8 O at 2.08 to 2.46 Å, where Hf had 8 O at 2.06 to 2.39 Å. At a charge of +1, it has 7 O at 2.01 to 2.38 Å, where Hf had 8 O at 2.06 to 2.39 Å (of which 1 O is now 2.68 Å away), and lies 0.3 Å off the site, and one O atom has moved 1.2 Å off its site.", "O₂ is taken as no richer than at 1000 K and 1 bar, and all else is at 0 K. With the Fermi level less than 3.64 eV below the conduction-band bottom its energy is below zero, so it would form until it had pushed the Fermi level back.", "The remaining notes are on the crystal's structure and ground state.", "The crystal lies 48 meV per atom above another structure of this formula, a measured one (COD 1528988) in space group P2_1/c."]}, "run_times": {"this_property": ["Our DFT code, r²SCAN single point, 6 runs: from 5 s (6 atoms, 150 k-points) to 1.7 min (60 atoms, 1 k-point, spin-polarised) on 4 vCPUs, summing to 4.5 min.", "Our DFT code, HSE06 single point with band energies (6 atoms, 72 k-points, bands at 3 k-points): 16 s on 16 vCPUs (AMD EPYC).", "Our DFT code, r²SCAN single point with band energies, 2 runs (6 atoms, 256 k-points): 7 s (bands at 4 k-points) and 15 s (bands at 20 k-points) on 4 vCPUs.", "Our DFT code, r²SCAN DFPT Γ-point phonons, permittivity and Born charges with their ground state (6 atoms, 150 k-points, further k-points of its own for the field's response): 28 s on 4 vCPUs (AMD EPYC).", "pydefect, finite-size charge corrections, 21 runs: 2 to 4 s each on 4 vCPUs, summing to 53 s.", "Its runs, timed or not, include those on the perfect crystal, and any on an element, but not those behind its hull of competing phases."]}}